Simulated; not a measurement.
{"formula": "ZnSnAsP", "space_group": "R3m", "property": "a calculation that gave no result", "of": {"calculation": "the electrons' response", "settings": {"functional": "hse06"}}, "method": {"name": "the electrons' response in HSE06, for the crystal as relaxed in r²SCAN", "program": "dft"}, "caution": "The crystal's structure or ground state is in some doubt; see the notes after the results.", "structure": {"cell": {"a": 4.062, "c": 20.121}, "sites": [["Zn", "3a", 0, 0, 0], ["Sn", "3a", 0, 0, 0.4767], ["As", "3a", 0, 0, 0.8699], ["P", "3a", 0, 0, 0.3538]], "relaxed_in": "r²SCAN", "starting_structure": "a calculated one from the Alexandria database"}, "ground_state": {"method": "r²SCAN", "program": "dft", "energy_above_hull_meV_per_atom": 39, "magnetic_order": "none"}, "notes_on_the_results": {"notes": ["The hybrid's run starts from a semilocal one with whole bands filled, and that did not reach self-consistency, as can happen where it has no gap.", "The remaining notes are on the crystal's structure and ground state.", "In r²SCAN, a gap as narrow as this crystal's is often half the real one, or less."]}, "run_times": {"this_calculation": ["HSE06 single point (4 atoms, 108 k-points): 11 s on 16 vCPUs (AMD EPYC).", "HSE06 DFPT permittivity and Born charges with their ground state, with its SCF unconverged, 2 runs (4 atoms, 108 k-points): 10 to 15 s each on 16 vCPUs (AMD EPYC).", "Together these used 9.6 vCPU-minutes."]}}